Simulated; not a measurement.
{"formula": "CsNa2Cl3·2H2O", "space_group": "C2/c", "property": "electric field gradients and quadrupole couplings", "method": {"name": "r²SCAN", "program": "dft", "known_error": "In our tests on 74 crystals, 83 quadrupole couplings of various elements lay typically 10% from the measured ones, and within 25% four times in five, though small ones can be far off."}, "notes": ["The gradients are for atoms at rest. Vzz is the tensor's principal value of largest size. A coupling is the size of eQVzz/h, for the isotope's tabulated quadrupole moment Q (Stone, IAEA, INDC(NDS)-0833, 2021). A site's number counts its element's sites in the structure's order.", "Our tests had no ²H. Where water or a CH₃, NH₃ or NH₄ group turns, a measured coupling is an average, and can be far smaller.", "The remaining notes are on the crystal's structure and ground state.", "The gap in r²SCAN is typically 20 to 30% too narrow, by our tests."], "structure": {"cell": {"a": 17.054, "b": 5.806, "c": 10.627, "beta": 127.33}, "sites": [["Cs", "4c", 0.25, 0.25, 0], ["Na", "4a", 0, 0, 0], ["Na", "4e", 0, 0.335, 0.25], ["O", "8f", 0.1071, 0.2962, 0.1811], ["H", "8f", 0.1133, 0.4348, 0.1353], ["H", "8f", 0.1755, 0.251, 0.261], ["Cl", "4e", 0, 0.8199, 0.25], ["Cl", "8f", 0.1584, 0.2677, 0.5736]], "relaxed_in": "r²SCAN", "starting_structure": "a measured one from the Crystallography Open Database"}, "values": {"sites": {"Cs": {"Vzz_1e21_V_per_m2": -5.92, "asymmetry": 0.68, "isotope": "133Cs", "quadrupole_coupling_size_MHz": 0.491, "highest_NQR_line_MHz": 0.1}, "Na1": {"Vzz_1e21_V_per_m2": -0.74, "asymmetry": 0.36, "isotope": "23Na", "quadrupole_coupling_size_MHz": 1.86, "highest_NQR_line_MHz": 0.951}, "Na2": {"Vzz_1e21_V_per_m2": -1.13, "asymmetry": 0.11, "isotope": "23Na", "quadrupole_coupling_size_MHz": 2.83, "highest_NQR_line_MHz": 1.42}, "O": {"Vzz_1e21_V_per_m2": -14.0, "asymmetry": 0.79, "isotope": "17O", "quadrupole_coupling_size_MHz": 8.67, "highest_NQR_line_MHz": 2.37}, "H1": {"Vzz_1e21_V_per_m2": 3.56, "asymmetry": 0.13, "isotope": "2H", "quadrupole_coupling_size_MHz": 0.246, "highest_NQR_line_MHz": 0.192}, "H2": {"Vzz_1e21_V_per_m2": 3.77, "asymmetry": 0.12, "isotope": "2H", "quadrupole_coupling_size_MHz": 0.261, "highest_NQR_line_MHz": 0.204}, "Cl1": {"Vzz_1e21_V_per_m2": -2.37, "asymmetry": 0.37, "Vzz_axis": "at 90° to its shortest bond (to Na)", "isotope": "35Cl", "quadrupole_coupling_size_MHz": 4.68, "highest_NQR_line_MHz": 2.4}, "Cl2": {"Vzz_1e21_V_per_m2": 2.06, "asymmetry": 0.62, "Vzz_axis": "at 56° to the line to its nearest atom, an H", "isotope": "35Cl", "quadrupole_coupling_size_MHz": 4.07, "highest_NQR_line_MHz": 2.16}}}, "ground_state": {"method": "r²SCAN", "program": "dft", "energy_above_hull_meV_per_atom": 0, "magnetic_order": "none"}, "notes_on_the_results": {"notes": ["By Löwdin's projections, Cl1's p orbital along the axis of Vzz holds 1.87 electrons, and the two across it 1.91 each on average; Cl2's p orbital along the axis of Vzz holds 1.86 electrons, and the two across it 1.88 each on average. These counts move charge from anions to cations, so they compare only between sites with like neighbours, and to about 0.03 electron. In our tests an imbalance of under 0.2 electron followed the gradient poorly."]}, "run_times": {"this_property": ["r²SCAN single point with electric field gradients (24 atoms, 108 k-points): 8 s on 16 vCPUs (AMD EPYC).", "r²SCAN single point (24 atoms, 108 k-points): 12 s on 16 vCPUs (AMD EPYC).", "Together these used 5.3 vCPU-minutes."]}}